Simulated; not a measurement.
{"formula": "Mg3Pd2Sn", "space_group": "P4/mmm", "property": "Mössbauer parameters", "of": {"nucleus": "119Sn"}, "method": {"name": "r²SCAN", "program": "dft", "known_error": "In our tests its isomer shifts missed 27 measured ones by 0.12 mm/s on average, and its splittings were typically a quarter off, and too large for tin(II)."}, "notes": ["The parameters are for atoms at rest. Velocities are for the γ ray of 23.87 keV. The splitting has the sign of eQVzz, for the excited level's tabulated quadrupole moment Q of −132 mb (Stone, IAEA, INDC(NDS)-0833, 2021).", "The isomer shift is against CaSnO₃ or SnO₂, from the density at the nucleus by a straight line that is fitted to the measured shifts of 27 sites. How well it ranks similar crystals hasn't been tested.", "Spin–orbit coupling is left out, which can move the gradients at and beside Sn. In our tests it moved some heavy elements' by next to nothing, and Bi's in Bi₂Se₃ by over half."], "values": {"sites": {"Sn": {"isomer_shift_mm_per_s": 2.39, "quadrupole_splitting_mm_per_s": 0.5, "Vzz_1e21_V_per_m2": -6.02, "asymmetry": 0, "Vzz_axis": "along c"}}}, "structure": {"cell": {"a": 3.111, "c": 11.323}, "sites": [["Mg", "1a", 0, 0, 0], ["Mg", "2g", 0, 0, 0.2877], ["Pd", "2h", 0.5, 0.5, 0.1457], ["Sn", "1d", 0.5, 0.5, 0.5]], "relaxed_in": "r²SCAN", "starting_structure": "a calculated one from the Alexandria database"}, "ground_state": {"method": "r²SCAN", "program": "dft", "energy_above_hull_meV_per_atom": 43, "magnetic_order": "none"}, "notes_on_the_results": {"notes": ["At Sn, a coarser mesh of k-points changes the quadrupole splitting by 0.03 mm/s.", "By Löwdin's projections, Sn's valence shell holds 1.67 s and 3.26 p electrons, of which the p orbital along the axis of Vzz holds 1.35 electrons, and the two across it 0.95 each on average. These counts move charge from anions to cations, so they compare only between sites with like neighbours, and to about 0.03 electron. In our tests such counts followed large changes of a gradient, but not always those of about 10%. In a few test crystals an s electron was worth about +3.6 mm/s of shift, and a p electron −0.4."]}, "run_times": {"this_property": ["r²SCAN single point with electric field gradients (6 atoms, 3,380 k-points): 11 s on 16 vCPUs (AMD EPYC).", "r²SCAN single point with electric field gradients (6 atoms, 1,600 k-points): 24 s on 4 vCPUs (AMD EPYC).", "r²SCAN single point (6 atoms, 726 k-points): 13 s on 4 vCPUs (AMD EPYC).", "Together these used 5.4 vCPU-minutes."]}}